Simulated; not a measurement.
{"formula": "In2S3", "space_group": "Cm", "property": "lattice thermal conductivity", "of": {"temperature_K": 300}, "method": {"name": "harmonic phonons by finite displacements in r²SCAN+rVV10", "program": "Our DFT code for the forces and phonopy 4.13 for the interpolation, with our own scripts for the force constants and sums", "known_error": "In our tests of r²SCAN, 11 of 136 crystals with a measured structure had an imaginary mode, and in 7 crystals whose lowest mode was at 20i to 73i cm⁻¹, VASP's lay within 9 cm⁻¹ of it."}, "notes": ["Wavevectors q are in the reciprocal axes of the conventional cell.", "The remaining notes are on the crystal's structure and ground state.", "The gap in r²SCAN+rVV10 is typically 20 to 30% too narrow, by our tests."], "values": {"conductivity_W_per_m_K": null}, "structure": {"cell": {"a": 6.677, "b": 3.782, "c": 9.303, "beta": 104.37}, "sites": [["In", "2a", 0, 0, 0], ["In", "2a", 0.182, 0, 0.5982], ["S", "2a", 0.3723, 0, 0.1347], ["S", "2a", 0.5312, 0, 0.799], ["S", "2a", 0.8062, 0, 0.4641]], "relaxed_in": "r²SCAN+rVV10", "starting_structure": "a calculated one from the Alexandria database"}, "ground_state": {"method": "r²SCAN+rVV10", "program": "our DFT code", "energy_above_hull_meV_per_atom": 27, "magnetic_order": "none"}, "notes_on_the_results": {"notes": ["No conductivity was calculated, since the Boltzmann equation needs every phonon to be real.", "There are imaginary modes at 1 of the 6 wavevectors that were calculated. The lowest calculated mode is 18i cm⁻¹ at q = (1, 0, 1/2). It has 67% of its kinetic energy on In and 33% on S, and moves the atoms mostly along b. So the crystal would probably distort at 0 K, unless zero-point motion prevents it. Heat can make such a structure stable, which harmonic phonons can't show. The interpolation between the waves goes down to 32i cm⁻¹, which may be its own error.", "The remaining notes are on the crystal's structure and ground state.", "The crystal lies 27 meV per atom above another structure of this formula, a measured one (COD 4000813) in space group I4_1/amd."]}, "run_times": {"this_property": ["Our DFT code, r²SCAN+rVV10 single point, 21 runs (5 atoms, 240 k-points): 12 to 18 s each on 4 vCPUs (AMD EPYC), summing to 5.4 min.", "Our DFT code, r²SCAN+rVV10 single point, 60 runs (10 atoms, 120 k-points): 6 to 12 s each on 16 vCPUs, summing to 8.7 min.", "Our DFT code, r²SCAN DFPT permittivity and Born charges with their ground state (5 atoms, 144 k-points, further k-points of its own for the field's response): 18 s on 16 vCPUs (AMD EPYC).", "phonopy, phonon spectrum and thermal properties from given force constants (5 atoms): 2 s on 4 vCPUs (AMD EPYC).", "phonopy, phonon density of states from given force constants (5 atoms): 2 s on 4 vCPUs (AMD EPYC).", "Together these used 2.8 vCPU-hours."]}}